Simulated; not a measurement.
{"formula": "CaCO3", "space_group": "Pnma", "property": "point defect", "of": {"defect": "interstitial Cu"}, "method": {"name": "HSE06 supercell at one k-point, with the atoms held where r²SCAN left them after a search in PBEsol, and corrected for its size", "program": "VASP 6.6.1, with our DFT code for the band gap and the permittivities, and pydefect 0.10.1 for the correction", "known_error": "Twelve levels of V to Ni in five semiconductors, none an oxide or halide, lay 0.2 eV too near the valence band on average and up to 0.75."}, "notes": ["Charges from +3 to −1 were calculated, in a supercell of 80 atoms whose images lie 9.9 Å apart. There, at one mean-value k-point, away from Γ, VASP relaxed twelve defect structures with PBEsol, and then, with r²SCAN, the best at each charge that the defect held. A relaxation stops, often at its first step in the second functional, once it is predicted to gain under 4 meV more in the first or 8 meV in the second, and that gain is counted. One that runs out of steps may have up to 50 meV left. The size correction (after Kumagai and Oba) uses a static permittivity of 6.9 to 12.1 by axis.", "VASP then ran HSE06 on four of the defect's structures and on the perfect cell, with the atoms held. Those are the states that were stable in r²SCAN or might become so, with any other spin that lay lowest in PBEsol but that neither of the two could hold, and the hybrid hasn't tested any other charge. The valence-band top is the perfect cell's highest level, moved by r²SCAN's step from its k-point to the true top, and the gap of 6.2 eV is HSE06's by our DFT code.", "Where Cu has a partly filled d or f shell, its levels are less sure, since its structures and spins come from semilocal functionals, and a hybrid too can misplace such a shell.", "Each charge's spin was chosen at a k-point that splits degenerate levels, and in PBEsol unless another came close there, so a higher one may be the true one. Only its likeliest places were calculated, so a lower one may have been missed. Only the nearest neighbours are listed, so longer bonds may be left out.", "The remaining notes are on the crystal's structure and ground state.", "The gap in r²SCAN is typically 20 to 30% too narrow, by our tests."], "caution": "Some of these results are doubtful; see the notes after them.", "structure": {"cell": {"a": 5.694, "b": 4.956, "c": 7.945}, "sites": [["Ca", "4c", 0.2404, 0.25, 0.0848], ["C", "4c", 0.0866, 0.25, 0.7377], ["O", "4c", 0.0972, 0.25, 0.5769], ["O", "8d", 0.0884, 0.0258, 0.8195]], "relaxed_in": "r²SCAN", "starting_structure": "a measured one from the Crystallography Open Database"}, "values": {"host_band_gap_eV": 6.22, "stable_charges": [2, 1, -1], "transition_levels": [{"charges": "+2/+1", "above_valence_band_eV": 1.54, "below_conduction_band_eV": 4.68}, {"charges": "+1/-1", "above_valence_band_eV": 5.44, "below_conduction_band_eV": 0.77}]}, "ground_state": {"method": "r²SCAN", "program": "our DFT code", "energy_above_hull_meV_per_atom": 0, "magnetic_order": "none"}, "notes_on_the_results": {"notes": ["As the Fermi level rises through the gap, the defect's charge goes from +2 to +1, then −1. (+2/+1) lies 1.54 eV above the valence-band top and 4.68 eV below the conduction-band bottom. (+1/−1) lies 5.44 eV above the valence-band top and 0.77 eV below the conduction-band bottom. It takes more than one electron at once (negative U), and there the charge 0 lies 0.30 eV higher.", "Counting from the valence-band top, the study from r²SCAN's energies, in the same gap, has (+2/+1) at 1.38 eV; (+1/−1) at 5.29 eV.", "At a charge of +1, it has 3 O at 1.83 to 2.22 Å. At a charge of +2, with one unpaired electron and 72% of the atoms' spin on one Cu, it has 5 O at 1.87 to 2.13 Å, and 2 O atoms have moved 0.8 to 0.9 Å towards it. At a charge of −1, it has 3 O at 2.26 to 2.67 Å, and one O atom has moved 1.4 Å away from it.", "HSE06 often makes so wide a gap too narrow, by a few tenths of an eV or, in the widest, by over 2 eV, so levels may lie further from one edge or both than is given, and one just inside the true gap may be missed."]}, "run_times": {"this_property": ["Our DFT code, r²SCAN single point (20 atoms, 54 k-points): 15 s on 4 vCPUs (Intel Xeon).", "Our DFT code, HSE06 single point with band energies (20 atoms, 24 k-points, bands at 1 k-point): 47 s on 16 vCPUs (Intel Xeon).", "Our DFT code, r²SCAN single point with band energies (20 atoms, 90 k-points, bands at 4 k-points): 27 s on 4 vCPUs (Intel Xeon).", "Our DFT code, r²SCAN DFPT Γ-point phonons, permittivity and Born charges with their ground state (20 atoms, 54 k-points, further k-points of its own for the field's response): 48 s on 16 vCPUs (Intel Xeon).", "pydefect, finite-size charge corrections, 17 runs: 2 to 4 s each on 4 vCPUs, summing to 42 s.", "Its runs, timed or not, include those on the perfect crystal, and the semilocal search for the defect's structures."]}}